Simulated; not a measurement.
{"formula": "Sr3LaZnRuO8", "space_group": "Amm2", "property": "phonon spectrum", "method": {"name": "harmonic phonons by finite displacements in r²SCAN", "program": "Our DFT code for the forces and phonopy 4.13 for the interpolation, with our own scripts for the force constants and sums", "known_error": "In our tests of r²SCAN, 11 of 136 crystals with a measured structure had an imaginary mode, and in 7 crystals whose lowest mode was at 20i to 73i cm⁻¹, VASP's lay within 9 cm⁻¹ of it."}, "notes": ["The force constants are from frozen waves at 8 distinct wavevectors, on a superlattice that is at least 11 Å across.", "Its magnetic state has less symmetry than its space group, as has any distortion that comes with it, which can split modes, and where it makes two kinds of one named point, the softer is listed.", "The LO–TO splitting is from Born charges and ε∞ found by perturbation theory in our DFT code with PBEsol+U, on the crystal as relaxed in PBEsol+U, with a U of 3.5 eV on Ru, so the longitudinal modes and the highest frequency are less sure than the rest.", "The zone's boundary is listed only where a wave doubles the cell.", "The dispersion's lines are in the reciprocal axes of the conventional cell, and run from Γ up to the wave that doubles the primitive cell. A point with * is interpolated, which is least sure for the lowest branches, and can make a real mode imaginary. At ζ = 0 the longitudinal modes have their shift for that direction. The moments make some equivalent directions unlike. Each line is only one of those, and its indices don't say which.", "A negative frequency is an imaginary one.", "Wavevectors q are in the reciprocal axes of the conventional cell.", "The remaining notes are on the crystal's structure and ground state.", "r²SCAN can choose the wrong magnetic order, or give one to a crystal that really has none."], "caution": "Some of these results are doubtful; see the notes after them.", "structure": {"cell": {"a": 5.56, "b": 5.541, "c": 12.577}, "sites": [["Sr", "2a", 0, 0, 0], ["Sr", "2a", 0, 0, 0.2842], ["Sr", "2b", 0.5, 0, 0.4975], ["La", "2b", 0.5, 0, 0.7844], ["Zn", "2b", 0.5, 0, 0.1411], ["Ru", "2a", 0, 0, 0.6394], ["O", "2a", 0, 0, 0.4828], ["O", "2a", 0, 0, 0.8019], ["O", "2b", 0.5, 0, 0.3087], ["O", "2b", 0.5, 0, 0.9638], ["O", "8f", 0.2454, 0.2427, 0.643]], "relaxed_in": "r²SCAN", "starting_structure": "a calculated one from the Materials Project"}, "values": {"has_imaginary_modes": true, "most_imaginary_frequency_cm-1": -111, "most_imaginary_at": "q = (0, 0, 1)", "highest_frequency_cm-1": 773, "optical_frequencies_at_gamma_cm-1": [-96, -38, 92, 102, 106, 115, 117, 125, 137, 138, 140, 146, 168, 168, 190, 193, 211, 220, 226, 239, 240, 246, 267, 270, 292, 313, 348, 362, 371, 374, 400, 453, 469, 479, 559, 609, 656, 659, 771], "frequencies_at_zone_boundary_cm-1": {"q = (0, 0, 1)": [-111, 64, 69, 73, 82, 93, 102, 106, 117, 122, 133, 135, 140, 148, 157, 159, 167, 171, 184, 199, 202, 219, 240, 244, 251, 265, 280, 285, 351, 357, 371, 378, 401, 412, 440, 471, 565, 609, 617, 657, 659, 771], "q = (1/2, 0, 1)": [-100, 64, 68, 98, 101, 111, 118, 122, 123, 124, 140, 141, 147, 160, 161, 169, 170, 187, 193, 202, 209, 216, 228, 262, 270, 272, 295, 310, 343, 355, 360, 381, 391, 406, 442, 453, 512, 567, 571, 670, 755, 764], "q = (1/2, 0, 0)": [-91, 73, 80, 87, 93, 95, 107, 110, 122, 123, 133, 147, 158, 160, 166, 167, 174, 179, 194, 220, 225, 227, 242, 243, 254, 298, 308, 313, 327, 352, 353, 356, 377, 425, 468, 473, 477, 549, 571, 670, 756, 772], "q = (1/2, 1/2, 1/2)": [57, 76, 84, 91, 92, 106, 109, 115, 120, 135, 135, 138, 143, 145, 178, 184, 189, 192, 222, 232, 241, 245, 251, 252, 261, 281, 293, 299, 334, 346, 366, 388, 389, 396, 449, 470, 492, 545, 661, 667, 724, 726], "q = (0, 1/2, 1/2)": [57, 74, 78, 85, 87, 99, 99, 107, 126, 135, 137, 145, 157, 161, 165, 166, 173, 178, 193, 205, 212, 228, 236, 253, 268, 277, 305, 306, 340, 346, 358, 369, 402, 405, 434, 479, 501, 556, 576, 669, 757, 763]}, "dispersion_cm-1": {"(ζ, 0, 0)": {"ζ = 0": [-96, -37, 0, 0, 0, 92, 103, 115, 117, 117, 125, 137, 140, 146, 166, 168, 168, 190, 193, 211, 226, 233, 239, 246, 262, 267, 270, 313, 340, 351, 362, 371, 400, 412, 453, 469, 479, 559, 609, 656, 733, 771], "ζ = 1/4*": [-94, 48, 51, 62, 81, 90, 99, 115, 118, 122, 134, 136, 153, 155, 161, 168, 172, 183, 185, 217, 228, 229, 240, 243, 264, 271, 291, 319, 333, 354, 358, 363, 385, 421, 461, 471, 477, 554, 588, 665, 744, 772], "ζ = 1/2": [-91, 73, 80, 87, 93, 95, 107, 110, 122, 123, 133, 147, 158, 160, 166, 167, 174, 179, 194, 220, 225, 227, 242, 243, 254, 298, 308, 313, 327, 352, 353, 356, 377, 425, 468, 473, 477, 549, 571, 670, 756, 772]}, "(0, ζ, 0)": {"ζ = 0": [-40, -38, 0, 0, 0, 92, 106, 107, 116, 117, 125, 138, 140, 146, 166, 168, 181, 190, 194, 211, 220, 226, 240, 245, 258, 267, 292, 313, 322, 348, 362, 374, 400, 408, 453, 469, 479, 559, 609, 659, 727, 771], "ζ = 1/2*": [56, 76, 80, 84, 87, 100, 102, 103, 114, 131, 143, 148, 150, 162, 168, 170, 179, 183, 198, 200, 205, 229, 236, 245, 275, 285, 305, 307, 336, 340, 358, 371, 394, 408, 458, 468, 496, 556, 576, 669, 756, 763], "ζ = 1": [-111, 64, 69, 73, 82, 93, 102, 106, 117, 122, 133, 135, 140, 148, 157, 159, 167, 171, 184, 199, 202, 219, 240, 244, 251, 265, 280, 285, 351, 357, 371, 378, 401, 412, 440, 471, 565, 609, 617, 657, 659, 771]}, "(0, 0, ζ)": {"ζ = 0": [-96, -38, 0, 0, 0, 92, 103, 106, 115, 117, 128, 137, 138, 140, 150, 168, 170, 193, 210, 213, 220, 226, 239, 240, 246, 267, 270, 292, 348, 362, 371, 374, 392, 406, 453, 473, 544, 609, 619, 656, 659, 771], "ζ = 1/2*": [-104, 39, 44, 45, 77, 89, 100, 105, 109, 117, 135, 137, 138, 140, 152, 159, 166, 189, 197, 209, 209, 228, 239, 242, 248, 266, 277, 285, 353, 356, 373, 375, 392, 417, 440, 473, 555, 609, 618, 657, 659, 771], "ζ = 1": [-111, 64, 69, 73, 82, 93, 102, 106, 117, 122, 133, 135, 140, 148, 157, 159, 167, 171, 184, 199, 202, 219, 240, 244, 251, 265, 280, 285, 351, 357, 371, 378, 401, 412, 440, 471, 565, 609, 617, 657, 659, 771]}}, "density_of_states": {"bin_width_cm-1": 40, "percent_of_modes": [1, 6, 12, 14, 11, 8, 8, 6, 6, 6, 3, 4, 2, 2, 2, 1, 3, 0, 3, 2], "percent_imaginary": 1.5}, "mean_frequency_cm-1": null, "zero_point_energy_meV_per_atom": null, "vibrational_entropy_J_per_K_mol_atoms": null, "isochoric_heat_capacity_J_per_K_mol_atoms": null}, "ground_state": {"method": "r²SCAN", "program": "our DFT code", "energy_above_hull_meV_per_atom": 5, "magnetic_order": "antiferromagnetic"}, "notes_on_the_results": {"notes": ["There are imaginary modes at 4 of the 8 wavevectors that were calculated. The lowest calculated mode is 111i cm⁻¹ at the zone-boundary point q = (0, 0, 1). It has 66% of its kinetic energy on O and 33% on La, and moves the atoms mostly along b. O moves furthest. So the crystal would distort at 0 K, unless zero-point motion prevents it. Heat can make such a structure stable, which harmonic phonons can't show.", "The optical frequencies at Γ are without the shift of the longitudinal modes, which takes none above the highest.", "The sums over the modes don't count as values, since they need every mode to be real. With every imaginary mode, which is 1.5% of all, taken as a real one of the same size, the sums over the zone give a mean frequency of 278 cm⁻¹, a zero-point energy of 51.6 meV per atom, and at 298 K an entropy of 25.6 and a heat capacity of 20.9 J/(K·mol of atoms). The lowest gap in the spectrum runs from 425 to 434 cm⁻¹.", "The forces are those of its calculated antiferromagnetic order at 0 K.", "The remaining notes are on the crystal's structure and ground state.", "Without a U, the gap in r²SCAN of a compound with moments on an open d shell can be several times too narrow.", "The ground state leaves out spin–orbit coupling, which is strong on Ru, and can change or remove the moments, and with them the order and any gap."]}, "run_times": {"this_property": ["Our DFT code, r²SCAN single point, 215 runs (spin-polarised): from 28 s (28 atoms, 64 k-points) to 75 s (56 atoms, 32 k-points) on 16 vCPUs, summing to 2.8 h.", "Our DFT code, PBEsol+U single point (28 atoms, 24 k-points, spin-polarised): 35 s on 4 vCPUs (AMD EPYC).", "Our DFT code, PBEsol+U single point (28 atoms, 120 k-points, spin-polarised): 43 s on 16 vCPUs (AMD EPYC).", "Our DFT code, PBEsol+U relaxation (28 atoms, 24 k-points, spin-polarised, 7 steps): 19 s on 16 vCPUs (AMD EPYC).", "Our DFT code, PBEsol+U single point with band energies, 2 runs (28 atoms, 120 k-points, spin-polarised): 47 s (bands at 34 k-points) and 56 s (bands at 63 k-points) on 16 vCPUs (AMD EPYC).", "Our DFT code, PBEsol+U DFPT permittivity and Born charges with their ground state (28 atoms, 60 k-points, further k-points of its own for the field's response, spin-polarised): 2.3 min on 16 vCPUs (Intel Xeon).", "phonopy, phonon spectrum and thermal properties from given force constants (14 atoms): 9 s on 4 vCPUs (Intel Xeon).", "phonopy, phonon density of states from given force constants (14 atoms): 4 s on 4 vCPUs (Intel Xeon).", "phonopy, phonon dispersion from given force constants (14 atoms): 1 s on 4 vCPUs (Intel Xeon).", "Together these used 46 vCPU-hours."]}}